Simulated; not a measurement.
{"formula": "K3CeBi3S8", "space_group": "R-3m", "property": "effective masses", "method": {"name": "r²SCAN+rVV10 without spin–orbit coupling or phonons, as the bare bands' conductivity masses, averaged over each edge's carriers at 300 K", "program": "The DFT code and BoltzTraP2 26.3.1"}, "notes": ["A carrier's mass is the harmonic mean over directions.", "The distance to the next band is the least at one k-point, among the states within 0.1 eV of the edge.", "A density-of-states mass gives the effective density of states at 300 K, and can lie under the conductivity mass where a band isn't parabolic.", "Spin–orbit coupling on its heavy atoms can change the masses markedly.", "Values are capped at 50 mₑ. A heavier mass is only rough, and the interpolation's noise can make it far too light.", "Coordinates of k are in the reciprocal axes of the conventional cell.", "The remaining notes are on the crystal's structure and ground state.", "r²SCAN leaves the 4f electron of trivalent Ce at the Fermi level, which can make an insulator a metal. A partly filled 4f shell has several states in r²SCAN, and a calculation can end in one that is up to 0.1 eV per atom above the lowest."], "caution": "Some of these results are doubtful; see the notes after them.", "values": {"electron_mass_mₑ": "over 50", "electron_masses_by_direction_mₑ": {"in the ab plane": "over 50", "along c": "over 50"}, "electron_density_of_states_mass_mₑ": 23, "effective_density_of_conduction_states_at_300_K_per_cm3": 2.7e+21, "conduction_bottom_at": "Γ", "distance_to_the_next_conduction_band_eV": 0.15, "hole_mass_mₑ": 2.1, "hole_masses_by_direction_mₑ": {"in the ab plane": 1.4, "along c": 14}, "hole_density_of_states_mass_mₑ": 7.3, "effective_density_of_valence_states_at_300_K_per_cm3": 4.9e+20, "valence_top_at": "zone-boundary point k = (0.5, 0, 0.5)", "distance_to_the_next_valence_band_eV": 0.0}, "structure": {"cell": {"a": 8.154, "c": 22.242}, "sites": [["K", "9d", 0.5, 0, 0.5], ["Ce", "3a", 0, 0, 0], ["Bi", "9e", 0.5, 0, 0], ["S", "6c", 0, 0, 0.2622], ["S", "18h", 0.1618, 0.8382, 0.0679]], "relaxed_in": "r²SCAN+rVV10", "starting_structure": "a calculated one from the Alexandria database"}, "ground_state": {"method": "r²SCAN+rVV10", "program": "dft", "energy_above_hull_meV_per_atom": 25, "magnetic_order": "none"}, "notes_on_the_results": {"notes": ["Electrons, whose edge lies at Γ: 240 mₑ in the ab plane and 27000 along c, with a harmonic mean of 350. Their density-of-states mass, with all bands and valleys, is 22.9 mₑ. At the edge's own wavevector, the next band lies 0.15 eV higher. Among the states within 0.1 eV of the edge, that vertical distance is no smaller.", "HSE06 puts the conduction bottom at zone-boundary point k = (0, 0, 1.5), so the electrons' masses may differ from these.", "With spin–orbit coupling the conduction bottom is at the zone-boundary point k = (0, 0, 1.5), so the electrons' masses may differ from these.", "The conduction band may be cerium's 4f, which r²SCAN misplaces.", "The remaining notes are on the crystal's structure and ground state.", "Spin–orbit coupling narrows the gap in r²SCAN+rVV10 little, if at all. In our tests on such compounds of Pb, Bi or Po, that gap was typically 20 to 30% narrower than HSE06's, which may itself be too wide.", "Its Ce comes out tetravalent, with no moment, which is doubtful in a compound without N, O, F or Cl: in our tests Ce was trivalent in all 30 such compounds that had a gap and a measured structure, though most of their formulas ask for that. So the real crystal, if it exists, may have moments on Ce, and then a narrower gap or none, whatever the method's usual error."], "on_the_method": {"known_error": "We have no test on bands as narrow as its electrons', whose masses depend strongly on the functional, and whose real carriers often hop as small polarons."}}, "run_times": {"this_property": ["r²SCAN+rVV10 single point with band energies, 2 runs (15 atoms, 25 k-points): 9 s (bands at 1 k-point) and 28 s (bands at 19 k-points) on 4 vCPUs (Intel Xeon).", "r²SCAN+rVV10 single point with band energies, 5 runs (15 atoms, 25 k-points): from 22 s (bands at 137 k-points) to 55 s (bands at 320 k-points) on 16 vCPUs (Intel Xeon), summing to 2.7 min.", "BoltzTraP2, band interpolation and Boltzmann transport (15 atoms, 10 bands, 634 irreducible k-points): 13 s on 4 vCPUs (AMD EPYC).", "Together these used 47 vCPU-minutes."]}}